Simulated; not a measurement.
{"formula": "RaHfF6", "space_group": "R-3m", "property": "refractive index and optical absorption", "method": {"name": "r²SCAN by independent particles, moved to HSE06's gap, without excitons, local fields, phonons or spin–orbit coupling", "program": "dft", "known_error": "In our tests on 54 crystals with direct gaps over 1.2 eV, it missed the refractive index measured below the gap by 3% on average, while Abbe numbers were about a quarter too high, and absorption near the edge was often only half the measured."}, "notes": ["The onsets rest on HSE06's gap, which is too narrow in such halides, and leave out excitons, which lower a real edge and so take back part of that error. In our tests on five, that gap lay from 1.5 eV under the measured edge of absorption to 0.3 above it.", "The remaining notes are on the crystal's structure and ground state.", "Nearly all the compounds of Ra from which the hull is built are copies of like elements' compounds, so a missing competing phase is likelier than usual.", "The gap of a halide in r²SCAN is typically 25 to 35% too narrow, by our tests."], "structure": {"cell": {"a": 7.674, "c": 7.644}, "sites": [["Ra", "3a", 0, 0, 0], ["Hf", "3b", 0, 0, 0.5], ["F", "18h", 0.1187, 0.8813, 0.6611]], "relaxed_in": "r²SCAN", "starting_structure": "a guess, made by putting other elements into another crystal's structure, with its cell estimated from like compounds, by learned potentials and a fit to DFT's volumes"}, "values": {"refractive_index_at_long_wavelengths": 1.53, "electronic_permittivity": 2.34, "refractive_index_at_589_nm": 1.54, "refractive_index_at_589_nm_by_polarisation": {"across c": 1.53, "along c": 1.56}, "birefringence_at_long_wavelengths": 0.026, "birefringence_at_589_nm": 0.027, "abbe_number": 94, "onset_of_direct_absorption_at_1_per_μm_eV": 9.56, "onset_above_band_gap_eV": 0.38, "onset_of_direct_absorption_at_10_per_μm_eV": 9.85, "direct_absorption_at_589_nm_per_μm": 0, "efficiency_of_an_ideal_solar_cell_0.5_μm_thick_by_direct_absorption_percent": 0.0}, "ground_state": {"method": "r²SCAN", "program": "dft", "energy_above_hull_meV_per_atom": 0, "magnetic_order": "none"}, "notes_on_the_results": {"notes": ["Every transition is moved up by 1.39 eV, which makes the least direct gap 9.18 eV, as in HSE06. That is also its band gap.", "The transition across r²SCAN's least direct gap, at Γ, is forbidden or nearly so: its Kane energy 2|p|²/m is under 0.01 eV. The first transition at that point whose mean Kane energy is 1 eV or more lies 0.33 eV higher.", "Direct absorption that is under 1 per μm, but can still matter in a thick piece, begins at the least direct gap of 9.18 eV.", "Some polarisation reaches 1 per μm at 9.53 eV, and at 9.74 eV all of them do, a spread of 0.21 eV. By axis, it is first reached at 9.53 eV across c and 9.74 eV along c.", "Up to 16 eV, the mean ε₂, smoothed by 0.1 eV, has peaks of 4.5 at 10.7 eV, 2.7 at 13.7 eV and 2.4 at 15.3 eV."]}, "run_times": {"this_property": ["HSE06 single point with band energies (8 atoms, 54 k-points, bands at 2 k-points): 18 s on 16 vCPUs (Intel Xeon).", "r²SCAN single point with independent-particle optics, 2 runs (8 atoms, 128 k-points): 15 s (1 k-point for the optics, 32 empty bands) and 6.5 min (44 empty bands, k·p interpolation between the k-points) on 4 vCPUs (Intel Xeon).", "Together these used 32 vCPU-minutes."]}}